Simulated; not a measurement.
{"formula": "EuZn2PN4", "space_group": "I-42m", "property": "magnetic ordering temperature, exchange couplings and magnons", "method": {"name": "r²SCAN+U (U = 5.4 eV on Eu) linear response, with a classical Monte Carlo", "program": "The DFT code and UppASD 6.0.2", "known_error": "Our tests had too few crystals with such spins to give its error."}, "notes": ["These values belong to the calculated collinear order, which may well not be the real one, and another order would have others.", "The spins are turned slightly, with all the electrons free to relax, and the energy is mapped on E = −Σ J e·e over pairs of unit vectors, so a positive J favours parallel spins.", "The response is on a k-mesh of 1,000 points, with 92 empty bands and a smearing of 0.1 eV.", "The Curie–Weiss temperature is much rougher than an ordering temperature, and can have the wrong sign where couplings compete.", "The remaining notes are on the crystal's structure and ground state.", "r²SCAN can make the volume of a compound of divalent Eu 5% too small. It also binds trivalent Eu too weakly, by about 0.6 eV for each Eu atom beyond its usual error, in our test against measurement.", "r²SCAN can choose the wrong magnetic order in a metal."], "caution": "Some of these results are doubtful; see the notes after them.", "values": {"curie_temperature_K": null}, "structure": {"cell": {"a": 5.14, "c": 7.017}, "sites": [["Eu", "2a", 0, 0, 0], ["Zn", "4d", 0, 0.5, 0.25], ["P", "2b", 0, 0, 0.5], ["N", "8i", 0.1886, 0.1886, 0.3687]], "relaxed_in": "r²SCAN", "starting_structure": "a guess, made by putting other elements into another crystal's structure, and relaxing or resizing it with learned potentials"}, "ground_state": {"method": "r²SCAN", "program": "dft", "energy_above_hull_meV_per_atom": 0, "magnetic_order": "ferromagnetic"}, "notes_on_the_results": {"notes": ["None of the figures below is given as a value, since its Eu has the moment of the trivalent ion, whose real orbital moment cancels its spin, so that the real crystal may lack the model's spins on Eu.", "In this calculation it is a metal. Its spins are Eu 6.01 μB, with what they induce around them.", "The chief couplings in meV, each with the first atom's number of such neighbours: Eu–Eu +0.79 (4 at 5.05 Å), −0.02 (4 at 5.05 Å), −0.02 (4 at 5.14 Å), +0.05 (2 at 7.02 Å), −1.93 (2 at 7.27 Å), −0.11 (2 at 7.27 Å), +0.03 (8 at 8.70 Å), +0.02 (8 at 8.85 Å), −0.01 (8 at 8.85 Å).", "All of one atom's couplings add up to: Eu −0.73 meV. The model fades them out between 7 and 14 Å, and each sum is of the faded ones, though the chief couplings are given whole. Pairs that the crystal's symmetry relates have different couplings in this order, which no Heisenberg model on a rigid lattice would give. The couplings are therefore averaged, and then add up to: Eu −0.73 meV.", "Cooled in UppASD, the model ends in a spiral with a period of about 12 Å, 2.6 meV per spin below this order. In that state the Eu–Eu pairs at 5.05 Å that are parallel in this order have a mean cosine of +0.17, and the Eu–Eu pairs at 7.27 Å that are parallel in this order have a mean cosine of −0.94. That is for the averaged couplings. With those that were calculated, a small turn lowers this order's energy markedly, so a canted state or another order may lie lower.", "In a classical Monte Carlo (UppASD) the cooled state orders at 10 K, against 17 K in mean field. That state isn't the collinear order that was calculated. Couplings from small turns may not hold so far from the calculated order, so they suggest only that turning some spins would lower it. The Curie–Weiss temperature is −2.8 K.", "The remaining notes are on the crystal's structure and ground state.", "Its Eu has a moment of about 6 μB, which marks it as trivalent, or nearly so. The real trivalent ion has no moment in its ground state, since its orbital moment, which is left out here, cancels its spin. r²SCAN also puts its one empty majority-spin 4f level at or just above the Fermi level, which closes any real gap or makes it far too narrow.", "A distortion to a lower symmetry shifts atoms by up to 0.06 Å, which is averaged out in the structure that is given.", "r²SCAN puts europium's filled 4f states too high, which often closes a gap, and then makes its magnetic order unreliable. In that functional the crystal's electrons nearly fill whole bands, so the real one may well be a semiconductor."]}, "run_times": {"this_property": ["r²SCAN+U single point (8 atoms, 192 k-points, spin-polarised, light settings): 64 s on 4 vCPUs (Intel Xeon).", "r²SCAN+U single point with exchange couplings (8 atoms, 10×10×10 k-mesh, spin-polarised): 13 min on 16 vCPUs (Intel Xeon).", "UppASD, classical Heisenberg Monte Carlo temperature scan with the model's ground state (1 spin and 67 couplings per cell, supercells of some thousands of spins): 24 s on 16 vCPUs (AMD EPYC).", "Together these used 3.7 vCPU-hours."]}}